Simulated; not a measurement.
{"formula": "HfTiFe4", "space_group": "F-43m", "property": "electric field gradients and quadrupole couplings", "method": {"name": "r²SCAN", "program": "dft", "known_error": "In our tests on 74 crystals, none a known magnet or with a U, 83 quadrupole couplings lay typically 10% from the measured ones, but small ones can be far off, and in four salts with nearly degenerate d orbitals Fe's Mössbauer splittings were mostly 1.6 to 3 times too large."}, "notes": ["The gradients are for atoms at rest. Vzz is the tensor's principal value of largest size.", "Spin–orbit coupling is left out, which can move the gradients at and beside Hf. In our tests it moved some heavy elements' by next to nothing, and Bi's in Bi₂Se₃ by over half.", "The gradients are those of the magnetic state, whose order, uneven filling of the orbitals or slight distortion can give a site a gradient or an asymmetry that the structure's symmetry forbids. Where it makes a site's atoms differ, the largest is given.", "The remaining notes are on the crystal's structure and ground state.", "r²SCAN can give a metal moments that are too large, or that the real one lacks, and can choose the wrong order."], "caution": "The crystal's structure or ground state is in some doubt; see the notes after the results.", "values": {"sites": {"Hf": {"Vzz_1e21_V_per_m2": 0.0}, "Ti": {"Vzz_1e21_V_per_m2": 0.0}, "Fe": {"Vzz_1e21_V_per_m2": -5.99, "asymmetry": 0.0, "Vzz_axis": "along ⟨111⟩"}}}, "structure": {"cell": {"a": 6.934}, "sites": [["Hf", "4a", 0, 0, 0], ["Ti", "4c", 0.25, 0.25, 0.25], ["Fe", "16e", 0.6248, 0.6248, 0.6248]], "relaxed_in": "r²SCAN", "starting_structure": "a calculated one from the Alexandria database"}, "ground_state": {"method": "r²SCAN", "program": "dft", "energy_above_hull_meV_per_atom": 0, "magnetic_order": "ferrimagnetic"}, "notes_on_the_results": {"notes": ["Among the atoms of Fe, Vzz lies along 4 different directions.", "By Löwdin's projections, Fe's d orbitals hold 6.77 electrons, and dxy + dx²−y² − (dxz + dyz)/2 − dz² is −0.08, with z along the axis of Vzz. These counts move charge from anions to cations, so they compare only between sites with like neighbours, and to about 0.03 electron. A positive imbalance makes Vzz more positive, but uneven p orbitals, which aren't counted, often outweigh it.", "The remaining notes are on the crystal's structure and ground state.", "Learned potentials relaxed some other structures of this formula and put them higher, and DFT didn't calculate them, so one may still be lower."]}, "run_times": {"this_property": ["r²SCAN single point with electric field gradients (6 atoms, 17×17×17 k-mesh, spin-polarised): 40 s on 16 vCPUs (AMD EPYC).", "r²SCAN single point with electric field gradients (6 atoms, 13×13×13 k-mesh, spin-polarised): 77 s on 4 vCPUs (AMD EPYC).", "r²SCAN single point (6 atoms, 1,024 k-points, spin-polarised): 48 s on 4 vCPUs (AMD EPYC).", "Together these used 19 vCPU-minutes."]}}